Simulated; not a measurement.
{"subject": "A step of wet etching: the Si–C bond of Si(OH)₃–CH₂Si(OH)₃, attacked in water by H₃O⁺ (hydrolysis), with 3 further water molecules", "context": "The cluster is a free molecule that stands for one site of SiC or SiCO, with no lattice to hold it. The etchant is met in acid baths. Clusters and etchants are crossed systematically, so this needn't be a workable etch, and one step's rate isn't a film's etch rate.", "cluster_smiles": "O[Si](O)(O)[CH2:2][Si:1](O)(O)O", "etchant_smiles": "[OH3+:3]", "numbered_atoms": "1 is the centre, 2 leaves it, and 3 or an atom like it attacks. Protons on N, O, S and halogens are free to move, so the names are of the starting forms.", "total_charge": 1, "method": {"search": "A learned potential (OrbMol-v2), with a correction for the solvent that we fitted to DFT, searched at random for the complexes, intermediates and saddles, with protons passing directly or by way of the other molecules. It kept only paths on which the named etchant breaks the named bond, though a water may bind the centre too, and which leave the cluster's other bonds whole. So an attack by another of the molecules, on another bond or on a capping group may be faster. Most of that search ran on a quicker network that we taught to copy the potential, which then refined the lowest. All structures are closed shells, so no path by way of radicals, or of the solid's own electrons and holes, was searched.", "structures_and_vibrations": "B3LYP-D4 in PySCF, in a C-PCM continuum of water with SMD's radii (but at least 2 Å for metals), then converged the lowest candidates, followed each saddle downhill to both its ends by relaxations in short steps, and gave the vibrations, by differences of its forces. Its basis is def2-SVP on H to F, and def2-TZVP on heavier atoms without the main groups' f functions, with diffuse functions on N, chalcogens and halogens. Every structure, vibration and energy here is from DFT or beyond. ", "energies": "Final energies are single points by PySCF, in the def2-TZVPD basis with density fitting, in SMD's continuum of water at 25 °C, with SMD18's radii for Br and I and at least 2 Å for each metal. Elements past Kr have def2's scalar-relativistic core potentials, and there is no other relativity, no spin–orbit coupling and no counterpoise correction. The second continuum is C-PCM, with 1.2 times the van der Waals radii (1.32 Å for H, and at least 2.4 Å for metals) and no surface tensions. The values in a vacuum are on the same structures. There most ions with two or more negative charges don't bind their last electrons, which only the basis holds in. CCSD(T) is a composite estimate of its basis limit in a vacuum, with ωB97M-V's solvation energy added: Hartree–Fock in quadruple zeta, MP2's correlation extrapolated from triple and quadruple zeta (both by PySCF), and Psi4's DLPNO-CCSD(T) less its local MP2 in triple zeta, with its normal cut-offs, but for a tight one on pairs and looser ones on triples. The bases are jun-cc-pV(n+d)Z for H, B to F and Al to Cl, cc-pwCVnZ for the d block, and aug-cc-pwCVnZ less its highest diffuse shell for the heavier p block, with core potentials from Cu on. The d block's outer cores and the heavier p block's d shells are correlated, and other cores are frozen. On 14 small reactions of ours, the local approximation was 0.014 eV (0.6% of their mean size) from canonical CCSD(T) on average, and at most 0.04 eV (3%), and bound every complex a little too weakly.", "charges_and_bond_orders": "Charges, Wiberg's bond orders (both in intrinsic atomic orbitals) and frontier levels are ωB97M-V's in SMD. Atoms are numbered by their lines in that point's own structure, and angles are in degrees.", "free_energies": "A free energy adds to each method's energy the zero-point and thermal terms of a rigid rotor and harmonic oscillator, with Grimme's free-rotor entropy for soft modes, at 1 mol/L. Each state is the lowest arrangement that was found for it, with no symmetry number or entropy of conformers, so values are for one bond. Changes of conformer and of hydrogen bonds, the moves of protons away from an intermediate's centre or within the reactants' and products' complexes, and a metal's uptake of water are all taken to be fast.", "barriers_and_rates": "The barrier is the largest rise in free energy along the path, from the separate reactants, their complex, or any intermediate that is reached before that rise's top. B3LYP-D4, with estimated thermal terms, judges which minima off the path are so reached. But where such a minimum seemed deep enough to raise the barrier, and its way in lay within about 30 kJ/mol of that top, ωB97M-V at 25 °C settles it for all methods. Every method's barrier is along the path that is lowest by ωB97M-V, which needn't be its own lowest. Rates are Eyring's, with no tunnelling or recrossing. The continuum is that of pure water at 25 °C at every temperature, which is a rough stand-in for a hot or concentrated bath, and its own entropy is counted in the energy. Bringing molecules together costs a gas's entropy here, so a barrier from the separate reactants probably grows too fast with temperature, by roughly 15 kJ/mol in 100 K, and these rates give no reliable activation energy."}, "known_errors": "These calculations missed their check against measurements, in every method. On 31 measured rates of molecules in water, ωB97M-V's barriers are 13 kJ/mol (17%) off on average, which is over a hundredfold in rate. It orders 49 of 53 clearly different pairs of molecules' rates rightly, but its differences are about as far off as the measured ones are large. Against 19 etch rates of Si, Ge and their compounds, each taken as one site's barrier, it's 27 kJ/mol (30%) off, and orders only 16 of 21 clear pairs rightly, so it doesn't predict selectivities. Its 22 activation energies are 30 kJ/mol (51%) too low on average. No molecule tested an oxidation, fluoride's attack on Si, or any bond of Si or Ge but Si–O, and nothing tested HfO₂, ZrO₂, a low-k film or any III–V compound but AlN. H₃O⁺ has to stay beside the bond, and one of its own few waters attacks, so its barrier is probably higher than in a bath. Water's own path also runs in such a bath, so a barrier above water's doesn't mean that this etchant slows the step. In our own tests, three new searches in place of the one, with an earlier and less thorough way of following them up, moved 102 barriers by 4 kJ/mol (6%) on average, 13 of them by over 10, and by at most 26. Converging and vibrating the structures again in a triple-zeta basis on every atom moved 21 smaller cases' barriers by 1.2 kJ/mol (1.4%) on average, and by at most 4. The forces leave out the grid's response. Adding it, on a finer grid, moved 34 structures' free energies by 0.3 kJ/mol on average (0.4% of a typical barrier), and by at most 3.", "separate_reactants": {"about": "The zero of every level is the cluster alone at 1 mol/L, and the etchant together with its waters at 1 mol/L, each in the continuum.", "cluster": {"centre": "Si6", "centre's_charge": 1.86, "centre's_neighbours": [{"atoms": "Si6–C5", "group": "CH₂(Si), which leaves", "length_ang": 1.85, "bond_order": 0.76, "charge": -1.21}, {"atoms": "Si6–O7", "group": "OH", "length_ang": 1.653, "bond_order": 0.73, "charge": -0.91, "hydrogen_bonds_accepted": 1, "angle_from_the_leaving_atom": 104}, {"atoms": "Si6–O8", "group": "OH", "length_ang": 1.646, "bond_order": 0.75, "charge": -0.92, "hydrogen_bonds_accepted": 0, "angle_from_the_leaving_atom": 112}, {"atoms": "Si6–O9", "group": "OH", "length_ang": 1.643, "bond_order": 0.76, "charge": -0.91, "hydrogen_bonds_accepted": 0, "angle_from_the_leaving_atom": 116}], "highest_filled_eV": -10.774, "lowest_empty_eV": 0.57, "imaginary_modes_counted_as_real_per_cm": ["9i"]}, "etchant_with_its_waters": {"molecules": "H₃O⁺ + 3 H₂O", "highest_filled_eV": -12.24, "imaginary_modes_counted_as_real_per_cm": ["30i"]}}, "mechanism": "dissociative: the bond breaks before the new group binds", "lowest_path_found": [{"point": "the reactants' complex", "molecules": "Si₂CH₈O₆ + H₃O⁺ + 3 H₂O", "energy_without_thermal_terms_by_ωB97M-V_kJ_per_mol": -52.2, "centre": "Si6", "centre's_charge": 1.86, "centre's_neighbours": [{"atoms": "Si6–C5", "group": "CH₂(Si), which leaves", "length_ang": 1.849, "bond_order": 0.78, "charge": -1.21}, {"atoms": "Si6–O7", "group": "OH", "length_ang": 1.644, "bond_order": 0.74, "charge": -0.89, "hydrogen_bonds_accepted": 1, "angle_from_the_leaving_atom": 112}, {"atoms": "Si6–O8", "group": "OH", "length_ang": 1.644, "bond_order": 0.77, "charge": -0.91, "hydrogen_bonds_accepted": 0, "angle_from_the_leaving_atom": 107}, {"atoms": "Si6–O9", "group": "OH", "length_ang": 1.66, "bond_order": 0.71, "charge": -0.88, "hydrogen_bonds_accepted": 1, "angle_from_the_leaving_atom": 114}]}, {"point": "saddle 1", "what": "Between the two ends of its descents, H23 moves from O10 to C5.", "unstable_mode_per_cm": "1230i", "that_mode_mostly_changes": ["O10–H23", "C5–H23"], "free_energy_at_25_C_kJ_per_mol": {"ωB97M-V": 164.2, "PBE0-D3(BJ)": 152.7, "r²SCAN-D4": 143.6, "LC-ωPBE-D3(BJ)": 164.6, "ωB97M-V in C-PCM": 166.7}, "energy_without_thermal_terms_by_ωB97M-V_kJ_per_mol": 98.1, "centre": "Si6", "centre's_charge": 1.92, "centre's_neighbours": [{"atoms": "Si6–C5", "group": "CH₃(Si), which leaves", "length_ang": 1.923, "bond_order": 0.55, "charge": -1.19}, {"atoms": "Si6–O7", "group": "OH", "length_ang": 1.618, "bond_order": 0.81, "charge": -0.93, "hydrogen_bonds_accepted": 0, "angle_from_the_leaving_atom": 108}, {"atoms": "Si6–O8", "group": "OH", "length_ang": 1.63, "bond_order": 0.78, "charge": -0.9, "hydrogen_bonds_accepted": 0, "angle_from_the_leaving_atom": 111}, {"atoms": "Si6–O9", "group": "OH", "length_ang": 1.63, "bond_order": 0.78, "charge": -0.9, "hydrogen_bonds_accepted": 0, "angle_from_the_leaving_atom": 108}], "other_changing_bonds": [{"atoms": "C5–H23", "length_ang": 1.355, "bond_order": 0.45}, {"atoms": "O10–H23", "length_ang": 1.309, "bond_order": 0.34}]}, {"point": "intermediate 1", "what": "an intermediate with the bond whole", "molecules": "Si₂CH₉O₆⁺ + 4 H₂O", "free_energy_at_25_C_kJ_per_mol": {"ωB97M-V": 138.4, "PBE0-D3(BJ)": 129.0, "r²SCAN-D4": 121.0, "LC-ωPBE-D3(BJ)": 144.2, "ωB97M-V in C-PCM": 135.2}, "energy_without_thermal_terms_by_ωB97M-V_kJ_per_mol": 59.3, "centre": "Si6", "centre's_charge": 1.96, "centre's_neighbours": [{"atoms": "Si6–C5", "group": "CH₃(Si), which leaves", "length_ang": 1.992, "bond_order": 0.44, "charge": -1.07}, {"atoms": "Si6–O7", "group": "OH", "length_ang": 1.613, "bond_order": 0.82, "charge": -0.92, "hydrogen_bonds_accepted": 0, "angle_from_the_leaving_atom": 105}, {"atoms": "Si6–O8", "group": "OH", "length_ang": 1.614, "bond_order": 0.81, "charge": -0.89, "hydrogen_bonds_accepted": 0, "angle_from_the_leaving_atom": 108}, {"atoms": "Si6–O9", "group": "OH", "length_ang": 1.61, "bond_order": 0.82, "charge": -0.92, "hydrogen_bonds_accepted": 0, "angle_from_the_leaving_atom": 106}]}, {"point": "saddle 2", "what": "Between the two ends of its descents, Si6–C5 breaks and H19 moves from O7 to O10.", "unstable_mode_per_cm": "368i", "that_mode_mostly_changes": ["O10–H19", "O7–H19"], "free_energy_at_25_C_kJ_per_mol": {"ωB97M-V": 157.1, "PBE0-D3(BJ)": 145.9, "r²SCAN-D4": 137.2, "LC-ωPBE-D3(BJ)": 164.0, "ωB97M-V in C-PCM": 152.0}, "energy_without_thermal_terms_by_ωB97M-V_kJ_per_mol": 96.6, "centre": "Si6", "centre's_charge": 1.98, "centre's_neighbours": [{"atoms": "Si6–C5", "group": "CH₃(Si), which leaves", "length_ang": 2.859, "bond_order": 0.05, "charge": -0.95}, {"atoms": "Si6–O7", "group": "OH", "length_ang": 1.547, "bond_order": 1.07, "charge": -0.95, "hydrogen_bonds_accepted": 0, "angle_from_the_leaving_atom": 93}, {"atoms": "Si6–O8", "group": "OH", "length_ang": 1.575, "bond_order": 0.94, "charge": -0.9, "hydrogen_bonds_accepted": 0, "angle_from_the_leaving_atom": 95}, {"atoms": "Si6–O9", "group": "OH", "length_ang": 1.595, "bond_order": 0.88, "charge": -0.86, "hydrogen_bonds_accepted": 0, "angle_from_the_leaving_atom": 94}], "other_changing_bonds": [{"atoms": "O7–H19", "length_ang": 1.187, "bond_order": 0.43}, {"atoms": "O10–H19", "length_ang": 1.216, "bond_order": 0.4}]}, {"point": "intermediate 2", "what": "an intermediate with the bond broken and nothing in its place", "molecules": "SiCH₆O₃ + SiH₂O₃ + H₃O⁺ + 3 H₂O", "free_energy_at_25_C_kJ_per_mol": {"ωB97M-V": 142.5, "PBE0-D3(BJ)": 132.4, "r²SCAN-D4": 124.9, "LC-ωPBE-D3(BJ)": 150.4, "ωB97M-V in C-PCM": 133.3}, "energy_without_thermal_terms_by_ωB97M-V_kJ_per_mol": 87.4, "centre": "Si6", "centre's_charge": 1.94, "centre's_neighbours": [{"atoms": "Si6–C5", "group": "CH₃(Si), which leaves", "length_ang": 6.331, "bond_order": 0, "charge": -0.94}, {"atoms": "Si6–O7", "group": "OH", "length_ang": 1.585, "bond_order": 0.91, "charge": -0.9, "hydrogen_bonds_accepted": 0, "angle_from_the_leaving_atom": 149}, {"atoms": "Si6–O8", "group": "OH", "length_ang": 1.588, "bond_order": 0.9, "charge": -0.9, "hydrogen_bonds_accepted": 0, "angle_from_the_leaving_atom": 44}, {"atoms": "Si6–O9", "group": "O", "length_ang": 1.539, "bond_order": 1.2, "charge": -1.02, "hydrogen_bonds_accepted": 1, "angle_from_the_leaving_atom": 83}], "imaginary_modes_counted_as_real_per_cm": ["30i", "16i"]}, {"point": "held point 1", "what": "No lower saddle was found for this part, in which Si6–O13 forms and H27 moves from O12 to O9. In its place this is the structure relaxed with Si6–O13 held apart, from which DFT falls to the bonded side when it's let go.", "force_left_on_that_bond_eV_per_ang": 0.11, "free_energy_at_25_C_kJ_per_mol": {"ωB97M-V": 155.3, "PBE0-D3(BJ)": 147.6, "r²SCAN-D4": 137.5, "LC-ωPBE-D3(BJ)": 166.1, "ωB97M-V in C-PCM": 147.7}, "energy_without_thermal_terms_by_ωB97M-V_kJ_per_mol": 85.4, "centre": "Si6", "centre's_charge": 1.94, "centre's_neighbours": [{"atoms": "Si6–C5", "group": "CH₃(Si), which leaves", "length_ang": 5.412, "bond_order": 0, "charge": -0.95}, {"atoms": "Si6–O7", "group": "OH", "length_ang": 1.585, "bond_order": 0.92, "charge": -0.89, "hydrogen_bonds_accepted": 0, "angle_from_the_leaving_atom": 71}, {"atoms": "Si6–O8", "group": "OH", "length_ang": 1.587, "bond_order": 0.91, "charge": -0.88, "hydrogen_bonds_accepted": 0, "angle_from_the_leaving_atom": 176}, {"atoms": "Si6–O9", "group": "O", "length_ang": 1.546, "bond_order": 1.14, "charge": -1.01, "hydrogen_bonds_accepted": 2, "angle_from_the_leaving_atom": 53}, {"atoms": "Si6–O13", "group": "OH₂", "length_ang": 3.366, "bond_order": 0, "charge": -0.76, "hydrogen_bonds_accepted": 1, "angle_from_the_leaving_atom": 77}]}, {"point": "the products' complex", "molecules": "SiCH₆O₃ + SiH₄O₄ + H₃O⁺ + 2 H₂O", "energy_without_thermal_terms_by_ωB97M-V_kJ_per_mol": -126.7, "centre": "Si6", "centre's_charge": 1.96, "centre's_neighbours": [{"atoms": "Si6–C5", "group": "CH₃(Si), which leaves", "length_ang": 6.308, "bond_order": 0, "charge": -0.94}, {"atoms": "Si6–O7", "group": "OH", "length_ang": 1.625, "bond_order": 0.78, "charge": -0.94, "hydrogen_bonds_accepted": 0}, {"atoms": "Si6–O8", "group": "OH", "length_ang": 1.66, "bond_order": 0.67, "charge": -0.87, "hydrogen_bonds_accepted": 1}, {"atoms": "Si6–O9", "group": "OH", "length_ang": 1.622, "bond_order": 0.78, "charge": -0.93, "hydrogen_bonds_accepted": 0}, {"atoms": "Si6–O10", "group": "OH", "length_ang": 1.632, "bond_order": 0.76, "charge": -0.92, "hydrogen_bonds_accepted": 0}]}], "barrier": {"range_over_the_methods_kJ_per_mol": 23.1, "that_range_as_percent_of_ωB97M-V's_barrier": 14, "by_ωB97M-V_it_runs": "from the separate reactants to saddle 1", "its_parts_by_ωB97M-V_kJ_per_mol": {"energy_in_a_vacuum": 93.4, "the_continuum": 4.7, "zero_point_energy": 4.4, "thermal_enthalpy": -5.1, "minus_T_times_entropy": 66.8}, "the_same_rise_by_the_structures'_B3LYP-D4_kJ_per_mol": 158.6}, "rates": [{"celsius": 25, "barrier_by_ωB97M-V_kJ_per_mol": 164.2, "log10_of_the_rate_per_second_with_1_mol_per_L_of_etchant": {"ωB97M-V": -16.0, "PBE0-D3(BJ)": -14.0, "r²SCAN-D4": -12.4, "LC-ωPBE-D3(BJ)": -16.3, "ωB97M-V in C-PCM": -16.4}, "log10_of_the_dilute_rate_constant_from_the_separate_reactants_by_ωB97M-V_L_per_mol_s": -16.0}, {"celsius": 80, "barrier_by_ωB97M-V_kJ_per_mol": 176.0, "log10_of_the_rate_per_second_with_1_mol_per_L_of_etchant": {"ωB97M-V": -13.2, "PBE0-D3(BJ)": -11.5, "r²SCAN-D4": -10.1, "LC-ωPBE-D3(BJ)": -13.4, "ωB97M-V in C-PCM": -13.5}}, {"celsius": 160, "barrier_by_ωB97M-V_kJ_per_mol": 192.8, "log10_of_the_rate_per_second_with_1_mol_per_L_of_etchant": {"ωB97M-V": -10.3, "PBE0-D3(BJ)": -8.9, "r²SCAN-D4": -7.8, "LC-ωPBE-D3(BJ)": -10.5, "ωB97M-V in C-PCM": -10.6}}], "another_path": {"mechanism": "direct: no adduct of the new group was found to lie on the path", "points": ["the reactants' complex", "saddle 1", "intermediate 1", {"point": "saddle 3", "what": "Between the two ends of its descents, Si6–O12 forms and Si6–C5 breaks.", "unstable_mode_per_cm": "122i", "that_mode_mostly_changes": ["Si6–O12", "C5–Si6"], "free_energy_at_25_C_kJ_per_mol": {"ωB97M-V": 157.2, "PBE0-D3(BJ)": 156.7, "r²SCAN-D4": 147.7, "LC-ωPBE-D3(BJ)": 166.3, "ωB97M-V in C-PCM": 155.7}, "energy_without_thermal_terms_by_ωB97M-V_kJ_per_mol": 89.2, "centre": "Si6", "centre's_charge": 1.95, "centre's_neighbours": [{"atoms": "Si6–C5", "group": "CH₃(Si), which leaves", "length_ang": 2.161, "bond_order": 0.3, "charge": -1.03}, {"atoms": "Si6–O7", "group": "OH", "length_ang": 1.605, "bond_order": 0.84, "charge": -0.91, "hydrogen_bonds_accepted": 0, "angle_from_the_leaving_atom": 102}, {"atoms": "Si6–O8", "group": "OH", "length_ang": 1.607, "bond_order": 0.84, "charge": -0.89, "hydrogen_bonds_accepted": 0, "angle_from_the_leaving_atom": 99}, {"atoms": "Si6–O9", "group": "OH", "length_ang": 1.603, "bond_order": 0.84, "charge": -0.91, "hydrogen_bonds_accepted": 0, "angle_from_the_leaving_atom": 101}, {"atoms": "Si6–O12", "group": "OH₂", "length_ang": 2.859, "bond_order": 0.06, "charge": -0.77, "hydrogen_bonds_accepted": 1, "angle_from_the_leaving_atom": 166}]}, "the products' complex"], "barrier_at_25_C_kJ_per_mol": {"ωB97M-V": 164.2, "PBE0-D3(BJ)": 156.7, "r²SCAN-D4": 147.7, "LC-ωPBE-D3(BJ)": 166.3, "ωB97M-V in C-PCM": 166.7}}, "net_reaction": {"about": "That bond's reaction with the neutral reagent, between separate molecules in the continuum with no explicit water, each at 1 mol/L but for water, which is pure. Against eight measured equilibria, ωB97M-V's net reactions are 28 kJ/mol (109%) too favourable for the four in which HF replaces a borate's OH, and 6 (47%) off on average for the rest.", "smiles": "O + O[Si](O)(O)C[Si](O)(O)O >> C[Si](O)(O)O + O[Si](O)(O)O", "free_energy_at_25_C_kJ_per_mol": {"ωB97M-V": -92.5, "PBE0-D3(BJ)": -86.8, "r²SCAN-D4": -96.4, "LC-ωPBE-D3(BJ)": -86.7, "CCSD(T)": -94.3, "ωB97M-V in C-PCM": -95.8}, "energy_without_thermal_terms_by_ωB97M-V_kJ_per_mol": -73.6}, "other_saddles_or_held_points": {"about": "These are the structures' own B3LYP-D4 energies, with no thermal terms, above the reactants' complex. None is on the paths above.", "list": [{"between": ["the reactants' complex", "an adduct"], "is_a_saddle": true, "energy_kJ_per_mol": 64.8, "changing_bonds_ang": ["Si–O 2.32"]}]}, "starts_in_the_search": 8326, "series": ["Si(OH)₃ bound to a bridging C, in which what changes is the group that leaves", "Si(OH)₃–CH₂Si(OH)₃ with each etchant"], "structures_ang": {"the separate cluster": ["O -1.604 1.434 -2.209", "Si -0.582 0.486 -1.341", "O -1.044 -1.072 -1.614", "O 0.937 0.797 -1.904", "C -0.642 0.689 0.497", "Si 0.423 -0.530 1.393", "O 1.918 -0.326 0.718", "O -0.129 -2.071 1.217", "O 0.475 -0.386 3.029", "H -1.413 2.381 -2.287", "H -1.070 -1.414 -2.521", "H 1.656 0.492 -1.321", "H -1.683 0.580 0.847", "H -0.311 1.711 0.750", "H 2.656 -0.885 1.008", "H -0.440 -2.306 0.327", "H 0.852 0.420 3.411"], "the reactants' complex": ["O -0.394 -1.044 1.502", "Si 1.229 -0.680 1.560", "O 1.801 -0.755 3.097", "O 1.983 -1.848 0.697", "C 1.535 1.045 0.961", "Si 0.772 1.640 -0.614", "O -0.871 1.606 -0.552", "O 1.347 3.159 -0.867", "O 1.116 0.701 -1.938", "O 0.910 -2.041 -1.861", "O -1.379 -2.131 -0.678", "O -2.004 1.120 1.878", "O -2.491 -0.174 -1.829", "H -1.027 -0.323 1.748", "H 1.757 -1.598 3.574", "H 1.698 -2.021 -0.228", "H 1.191 1.734 1.755", "H 2.628 1.188 0.886", "H -1.310 1.561 0.334", "H 1.031 3.666 -1.631", "H 1.933 0.894 -2.424", "H 1.190 -2.536 -2.646", "H 0.990 -1.080 -2.072", "H -1.945 0.558 -1.448", "H -1.061 -1.761 0.210", "H -1.914 -1.363 -1.138", "H -1.813 1.706 2.629", "H -2.967 0.992 1.887", "H -3.406 0.010 -1.562", "H -0.528 -2.223 -1.230"], "saddle 1": ["O -1.043 2.860 -1.896", "Si -0.121 1.797 -1.066", "O -0.108 2.260 0.484", "O 1.334 1.775 -1.776", "C -0.988 0.079 -1.181", "Si -1.663 -1.644 -0.661", "O -2.008 -1.584 0.919", "O -0.640 -2.839 -1.090", "O -2.975 -1.979 -1.570", "O 1.052 -0.862 0.238", "O 1.214 -0.292 2.871", "O 3.250 -0.023 -1.050", "O -1.263 0.611 2.261", "H -0.998 2.873 -2.864", "H -0.586 1.721 1.170", "H 2.064 1.163 -1.514", "H -1.955 0.550 -0.911", "H -0.941 -0.068 -2.274", "H -1.785 -0.776 1.458", "H 0.247 -2.811 -0.698", "H -3.804 -1.506 -1.399", "H 1.928 -0.666 -0.189", "H 0.053 -0.321 -0.412", "H 1.124 -0.618 1.201", "H 1.364 -1.068 3.436", "H 1.884 0.358 3.140", "H 4.000 0.294 -0.521", "H 3.638 -0.558 -1.763", "H -0.432 0.313 2.703", "H -1.841 0.961 2.956"], "intermediate 1": ["O -3.516 -0.296 1.722", "Si -1.915 -0.338 1.518", "O -1.294 -1.805 1.763", "O -1.290 0.882 2.361", "C -1.526 0.079 -0.398", "Si -0.918 0.467 -2.255", "O -0.118 1.865 -2.155", "O -2.219 0.566 -3.206", "O -0.080 -0.829 -2.714", "O 1.358 -1.709 1.445", "O 1.348 0.976 2.035", "O 2.018 1.549 -0.564", "O 2.059 -1.135 -1.148", "H -4.085 -1.014 1.403", "H -0.304 -1.908 1.672", "H -0.300 1.020 2.308", "H -2.050 -0.830 -0.725", "H -2.067 1.033 -0.326", "H 0.704 1.885 -1.587", "H -2.800 1.343 -3.182", "H 0.743 -1.050 -2.191", "H 1.527 -0.803 1.802", "H -0.460 0.032 -0.123", "H 1.910 -2.314 1.966", "H 1.909 1.425 2.685", "H 1.626 1.312 1.146", "H 2.254 0.622 -0.815", "H 2.806 2.087 -0.740", "H 1.851 -1.475 -0.242", "H 2.829 -1.636 -1.458"], "saddle 2": ["O 3.902 -0.227 -0.245", "Si 2.288 -0.516 -0.335", "O 1.804 -0.126 -1.847", "O 2.092 -2.122 0.006", "C 1.281 0.376 0.942", "Si -1.122 1.683 1.772", "O -1.036 2.727 0.633", "O -1.983 0.365 1.803", "O -0.526 2.151 3.175", "O -1.340 2.562 -1.745", "O -2.117 -1.229 -0.155", "O -0.434 -3.143 0.575", "O -0.885 0.027 -2.240", "H 4.255 0.599 -0.609", "H 0.831 -0.091 -2.031", "H 2.574 -2.778 -0.522", "H 1.420 1.459 0.815", "H 1.549 0.074 1.965", "H -1.189 2.643 -0.541", "H -2.119 -0.267 0.993", "H -0.565 1.573 3.957", "H 0.242 0.068 0.728", "H -0.663 3.100 -2.190", "H -1.168 1.602 -2.007", "H -2.989 -1.609 -0.344", "H -1.522 -1.991 0.119", "H 0.478 -2.809 0.415", "H -0.478 -3.311 1.529", "H -1.210 -0.320 -3.085", "H -1.368 -0.473 -1.532"], "intermediate 2": ["O -1.159 -0.545 0.897", "Si -1.824 -1.613 -0.166", "O -1.578 -0.894 -1.648", "O -0.972 -3.009 -0.049", "C -3.598 -1.972 0.142", "Si 2.455 -0.213 0.723", "O 3.863 -0.379 1.433", "O 1.287 -0.612 1.722", "O 2.262 0.264 -0.727", "O -2.145 1.917 1.228", "O -0.669 3.037 -0.810", "O 6.070 0.145 0.204", "O 0.232 0.970 -2.009", "H 0.321 -0.581 1.415", "H -1.904 -1.326 -2.454", "H -0.020 -3.011 -0.235", "H -4.008 -2.619 -0.650", "H -3.730 -2.481 1.109", "H 4.735 -0.168 0.952", "H -0.141 1.815 -1.550", "H -1.970 2.279 2.113", "H -4.180 -1.036 0.158", "H -1.551 0.362 1.027", "H -3.110 1.964 1.121", "H -1.248 2.716 -0.077", "H -1.236 3.592 -1.369", "H 6.450 0.995 0.483", "H 6.759 -0.511 0.400", "H -0.464 0.250 -1.913", "H 1.075 0.664 -1.470"], "held point 1": ["O -1.723 -3.144 2.066", "Si -1.201 -2.700 0.576", "O -2.415 -1.924 -0.273", "O -0.053 -1.543 0.774", "C -0.634 -4.210 -0.305", "Si -0.881 1.099 -1.328", "O -2.349 0.532 -1.139", "O -0.883 2.644 -1.695", "O 0.400 0.246 -1.188", "O 2.173 1.919 1.820", "O 1.530 3.737 -1.849", "O 2.536 1.562 -0.638", "O -0.338 0.966 1.992", "H -2.053 -2.469 2.679", "H -3.160 -2.441 -0.617", "H 0.238 -1.009 -0.010", "H 0.152 -4.724 0.269", "H -1.469 -4.913 -0.454", "H -2.445 -0.423 -0.822", "H -0.004 3.122 -1.799", "H -0.226 -3.944 -1.294", "H -0.867 1.040 2.801", "H 2.440 1.716 0.401", "H 2.765 1.390 2.377", "H 1.839 3.925 -2.752", "H 1.607 4.578 -1.367", "H 1.744 0.960 -0.893", "H 2.339 2.436 -1.083", "H 1.255 1.564 1.979", "H -0.313 0.010 1.774"], "the products' complex": ["O 1.385 0.328 -0.586", "Si 1.743 -1.101 0.176", "O 2.227 -0.723 1.690", "O 0.277 -1.890 0.176", "C 3.051 -2.081 -0.662", "Si -2.729 0.412 -0.256", "O -2.527 -0.051 -1.800", "O -2.143 1.942 0.010", "O -1.973 -0.537 0.820", "O -4.326 0.496 0.070", "O -0.025 0.121 -2.869", "O 0.584 1.054 3.091", "O 0.314 2.223 0.790", "H 0.786 1.521 0.210", "H 1.662 -0.144 2.251", "H -1.163 -1.047 0.566", "H 3.198 -3.049 -0.156", "H 2.771 -2.278 -1.709", "H -1.628 -0.012 -2.210", "H -2.485 2.677 -0.523", "H 4.009 -1.537 -0.654", "H 0.372 1.865 1.739", "H -4.889 -0.275 -0.096", "H 0.224 -0.662 -3.389", "H 0.909 0.281 -1.460", "H 0.066 0.871 -3.480", "H -0.238 0.670 3.441", "H 0.976 1.551 3.827", "H -0.662 2.185 0.514", "H 0.233 -2.810 0.480"], "saddle 3": ["O 1.816 -2.529 1.167", "Si 2.173 -0.956 1.196", "O 2.872 -0.362 -0.162", "O 3.131 -0.615 2.464", "C 0.553 0.057 1.225", "Si -1.099 1.274 0.546", "O -2.168 0.172 0.082", "O -1.435 2.019 1.930", "O -0.374 2.149 -0.585", "O -1.062 -1.195 -1.943", "O -0.155 -3.310 -0.394", "O -3.237 3.155 0.292", "O 1.075 0.578 -2.181", "H 1.070 -2.851 0.572", "H 3.760 -0.652 -0.425", "H 3.007 -1.075 3.308", "H 0.259 -0.335 0.238", "H 0.996 1.062 1.303", "H -1.918 -0.373 -0.719", "H -2.180 2.650 1.831", "H 0.177 1.675 -1.274", "H -0.019 -0.313 2.084", "H -0.296 -0.640 -2.222", "H -1.555 -1.404 -2.752", "H -0.489 -2.575 -0.961", "H -0.918 -3.586 0.136", "H -4.137 2.846 0.101", "H -3.134 3.970 -0.223", "H 1.823 0.265 -1.627", "H 1.465 0.899 -3.009"]}, "run_times": ["search by a learned potential (OrbMol-v2) plus a model of solvation (30 atoms): 815 s on 32 vCPUs (AMD EPYC).", "convergence of saddles, with the descents to their ends, by B3LYP-D4 in C-PCM water, in PySCF, 7 runs (30 atoms): 85 to 840 s each on 16 vCPUs (AMD EPYC).", "relaxation of the lowest candidates by B3LYP-D4 in C-PCM water, in PySCF, 4 runs (30 atoms): 365 to 773 s each on 16 vCPUs (AMD EPYC, Intel Xeon).", "vibrations by B3LYP-D4 in C-PCM water, in PySCF, 8 runs (30 atoms): 488 to 1,066 s each on 32 vCPUs (AMD EPYC, Intel Xeon).", "search by a learned potential (OrbMol-v2) plus a model of solvation, 3 runs (11 to 17 atoms): 84 to 310 s each on 16 vCPUs (AMD EPYC).", "relaxation of the lowest candidates by B3LYP-D4 in C-PCM water, in PySCF (17 atoms): 227 s on 8 vCPUs (Intel Xeon).", "vibrations by B3LYP-D4 in C-PCM water, in PySCF (17 atoms): 215 s on 16 vCPUs (AMD EPYC).", "relaxation of the lowest candidates by B3LYP-D4 in C-PCM water, in PySCF, 4 runs (3 to 13 atoms): 17 to 107 s each on 4 vCPUs (AMD EPYC).", "vibrations by B3LYP-D4 in C-PCM water, in PySCF, 4 runs (3 to 13 atoms): 7 to 157 s each on 4 vCPUs (AMD EPYC, Intel Xeon).", "search by a learned potential (OrbMol-v2) plus a model of solvation, 2 runs (3 to 9 atoms): 10 to 208 s each on 4 vCPUs (AMD EPYC).", "def2-TZVPD single points in PySCF, in four functionals in SMD water, and in ωB97M-V also in C-PCM and a vacuum, 8 runs (30 atoms): 502 to 873 s each on 8 vCPUs (AMD EPYC, Intel Xeon).", "def2-TZVPD single points in PySCF, in four functionals in SMD water, and in ωB97M-V also in C-PCM and a vacuum, 5 runs (3 to 17 atoms): 18 to 321 s each on 4 vCPUs (AMD EPYC, Intel Xeon)."]}